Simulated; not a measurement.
{"film": "Ir", "face": "Ir(111)", "precursor": "Ir(C2H4)2Cp", "co_reactants": ["CH3CH2I", "H2"], "abbreviations": {"CpH": "cyclopentadiene, C5H6", "Cp": "cyclopentadienyl, C5H5"}, "about": "A calculated cycle of thermal atomic layer deposition (ALD), in growth on one face of the film itself, so it says nothing of nucleation on another material. Its values are calculated, and use a measurement only where they say so. The precursor and the process may never have been tried, and volatility wasn't calculated. * marks an adsorbed species, (g) a gas and (s) a solid. Formulas show which atoms are joined, and no multiple bonds.", "caveat": "In rev-vdW-DF2's tests of this slab with Cl, CO and an adatom, a finer k-mesh than the energies' moved an energy of adsorption by up to 0.02 eV (1.0%), a wider cell (where the site was the same) by 0.05 eV (2.3%), and more held layers by 0.06 eV (2.9%), where the percentages are of those energies' mean size.", "series": ["Thermal ALD on Ir(111) with CH3CH2I and then H2, in which the metal's precursor changes", "Thermal ALD on Ir(111) from Ir(C2H4)2Cp, in which the co-reactant changes", "Thermal ALD from Ir(C2H4)2Cp and CH3CH2I and then H2, in which the film or its face changes"], "conditions": "Ir(C2H4)2Cp at 10 Pa for 2 s, then CH3CH2I at 100 Pa for 10 s, then H2 at 100 Pa for 10 s, each followed by 5 s in vacuum.", "method": {"slab": "The slab was cut from the crystal at rev-vdW-DF2's lattice (a = 3.859 Å), and is 11.1 Å thick, with its lowest 67% of atoms held.", "dft": "Plane-wave PAW DFT in our DFT code. Each adsorbed fragment and each step was calculated alone on a slab about 11 to 14 Å wide. Learned potentials proposed poses and paths, and rev-vdW-DF2 gave the structures and the adsorbates' harmonic vibrations. r²SCAN+rVV10, optB88-vdW and RPBE are single points on those. optB88-vdW is close kin to rev-vdW-DF2, so their agreement shows little. RPBE has no dispersion, and can leave a molecule unbound on those structures, which acts as a false barrier to its landing, so its kinetics means little for bulky precursors.", "network": "The steps were listed by rule: the loss of each ligand, the scissions of small fragments, chosen transfers of H and of ligands, and the ways to volatile products. A step outside that list may be faster. A metal complex or silane that any of our cycles doses is taken only in the pose in which it lands, even where a step makes it on the face. Some have a form that is lower by 0.2 to about 2 eV, so such a step can be far too slow. A larger ligand breaks down only by the one or two routes that a rough search with the learned potential PET-MAD found easiest, and takes H in one order. That choice matters: for one Ru precursor, adding other cycles' carbon fragments cut the growth 7 to 600 times, and the precursor's own deposition thousands of times.", "rates": "Harmonic transition-state theory, on the adsorbates' own modes less a saddle's lowest, with those under 50 cm⁻¹ raised to that, and ideal gases with their full entropy. There's no tunnelling, and equivalent paths count once. Diffusion and a molecule's landing in its adsorbed state are assumed to have no barrier. An atom joins or leaves a solid, with no barrier, as a bare adatom. On a flat face a lone one usually lies well above the solid, so the last ligand may leave more easily at a real step or island. A metal atom can also do so with one of the face's O, as at a kink, and in a further run with one halogen. Either can give etching, which may or may not be real. Where DFT's layers of a compound film's own elements, or of Al or Zn, gather into islands, atoms also pass straight between those and the solids, which can speed etching as well as growth, though a step's values are a lone adatom's. Other atoms first have to leave theirs.", "simulation": "Our own mean-field rate equations, with 15 sites a nm² and nothing fitted to measurements, ran from the clean face for up to 100 cycles. Residues can go on building up for thousands, so even a growth that isn't marked as still changing may later fall, or stop. By-products never return, one with a metal, Si or B but no C or H leaves no faster than its vapour pressure in that functional allows (where it isn't also a reactant, and the calculated solids and 100 Pa of O2 can make it up; RPBE's is often many powers of ten above the others', and can give false etching), and the face keeps its structure. In a cycle, residues stay on top and block the face, and a solid that their chemical potentials favour is only noted. The precursor was also run by itself, on the steps that all its cycles on this face share, and once more with its metal's carbides, nitrides, oxides and phosphides free to grow and one atomic layer of the film within reach. Any carbon of its own can also become graphite, with no barrier, in a third such run, and in no other. In those three its own O, and its N except on a nitride, are crowded as its other fragments are. No other solid has a surface of its own, so the model can miss the growth of an oxide that ends a real window. The cycles ended sooner only where they repeated exactly, or were very slow to integrate. Any others are marked as still changing if their deposit varied by over 5% plus 0.005 atoms a nm² in the last 30, unless they swing. A swing's mean can depend on the time steps. Bare foreign adatoms that are under 1e-20 a site name no solid, unless the face also holds islands of them, or bare carbon chains.", "crowding": "A fragment's binding weakens as in DFT's layers of it, or of one with the same two or more atoms other than H, and steeply beyond the densest, which a small cell can make too sharp for a large ligand. Any other, and NH3, is raised by the layer's spreading pressure times its van der Waals footprint, and if it's volatile by at most its binding. Any attraction in DFT's layers is left out, unless single atoms gather into islands. A gas with a calculated vapour pressure counts as volatile above 1e-4 Pa, a sharp switch that can itself start or stop the growth. Only this cycle's own layers lend their curves, so another cycle on this face may crowd the same fragment differently. A molecule that may lie on top of the layer takes almost no room, so one that evaporates slowly can pile up past a layer. A metal complex's saddle is raised as its reactants are, and any other by the mean of its two sides. There are no hydrogen bonds between unlike species, so NH3 and H2O are hindered too much. In 5678 of our rev-vdW-DF2 calculations of a fragment or a saddle in a layer of another, made after this rule was chosen, the mean rise was 0.52 eV, and 0.80 eV by this rule, whose mean error was 0.50 eV (77% of the rises' mean size). 40% of those layers were of O, CO, Cl or F, and 75% on pure metals. A full layer can jam, since a step's products need their whole size in it, which can give a false lack of growth. Growth can be very sensitive to those sizes: making one residue 7% smaller cut one cycle's a hundredfold, and giving fragments that differ only in H their own sizes, in place of one, moved some onsets by over 200 K, in several functionals alike. The model also assumes that H crowds only H, that bare metal atoms crowd only each other, that a co-reactant's own O, N, halogen, Si, B, Al or Zn species crowd only each other (but for O beside a halide or oxide precursor), and that all the rest crowd each other. In DFT's layers those groups do crowd each other. The assumption stands in for a real layer's defects and for reactions on top of it, so the groups' amounts can add up to more than a real face holds. One further run has a single group. Where a layer was calculated in two cells, and its lone fragment binds more strongly in the wider one than in the narrower, that gain is left out, as is any smaller repulsion."}, "checks_against_measurements": ["This model missed our pass mark against published processes (70% of each outcome right, and temperatures within 50 K, better than guessing their median and 75% in order). So did an earlier version, whose cases guided its changes. It ran at its own doses, on flat faces, and is fitted to no case, but wasn't built blind to any. Growth counted, self-limited or not, at any temperature that the paper tried, unless one foreign solid stayed favoured. The figures are rev-vdW-DF2's. Its new cases are too few for a pass. Of 6 processes that grew the metal, it grew it in 3, but all of those are just old cases with one more dose. In 6 that grew an oxide or a nitride, it grew no metal, but nothing else either. For 7 precursors, its temperatures of decomposition were a mean 219 K from the published ones (42% of the absolute temperature; +162 K with its sign), or 120 K (23%; +40 K) if their carbon can become graphite, against 85 K for guessing their median. Many of the published ones are only upper bounds, and one is disputed. On the old cases, which are no test of the changes, it grew the metal in 19 of the 24 that did (RPBE in 4, and rev-vdW-DF2 in 2 if every adsorbate crowds every other), and wrongly in 3 of the 11 that didn't. It was off by 78 K (16%; +58 K) in 18 lowest reported temperatures of growth, against 47 K for guessing, and by 267 K (50%; +255 K) in 8 of decomposition, or 126 K (24%; +37 K) with graphite, against 86 K. Temperatures outside 50 to 650 °C count as those ends, and without graphite 9 of the 15 precursors didn't decompose below 650 °C. Most of the processes that grew the metal burn the ligands of Ru, Rh or Ir, and none confirms the model's growth from a chloride, or of a silicide or an aluminide.", "Against the tabulated enthalpies of 26 whole reactions of 12 precursors (halides, carbonyls and RuO₄), for each molecule of precursor, the mean absolute error was 1.57 eV (47% of the mean size) in rev-vdW-DF2, 1.59 (47%) in r²SCAN+rVV10, 1.94 (57%) in optB88-vdW and 1.76 (52%) in RPBE. Every one was too far uphill in every method, so the methods' spread doesn't show this error. VASP repeated three of them in all but RPBE, and was a further 0.05 to 0.36 eV uphill (2% to 13% of the error). In rev-vdW-DF2, 93 differences between them of over 0.3 eV (5.1 on average) were 15% off, and 95% had the right sign. So rev-vdW-DF2 missed our pass mark (0.5 eV and 15%). For 3 that burn two precursors' ligands, the mean absolute error was 5.53 eV (8.9% of the mean size) in rev-vdW-DF2, 4.46 (7.1%) in r²SCAN+rVV10, 5.67 (9.1%) in optB88-vdW and 4.88 (7.8%) in RPBE. So rev-vdW-DF2 missed our pass mark (the same).", "Against 15 barriers of small molecules on Ru, Rh, Ir and NiAl, derived from measurements (three are those of functionals that match molecular beams, one of them RPBE), the mean absolute error was 0.41 eV (46% of the mean size) in rev-vdW-DF2, 0.50 (55%) in r²SCAN+rVV10, 0.35 (39%) in optB88-vdW and 0.16 (18%) in RPBE. On average rev-vdW-DF2 put the 7 from the gas 0.56 eV (77%) too low, the 5 splittings on the surface 0.29 eV (31%) too low and the 3 recombinations 0.28 eV (22%) too high. In rev-vdW-DF2, 29 differences between them of over 0.2 eV (0.87 on average) were 58% off, and 86% had the right sign. So rev-vdW-DF2 missed our pass mark (0.2 eV and 25%, with differences under 50% off and 85% right in sign). RPBE met it. Trends between faces are barely tested. No measured case had a halogen, a precursor or a large ligand, or was on Mo or a silicide.", "Against 9 binding energies of H, O and small molecules on Ru, Rh and Ir, derived from measurements, the mean absolute error was 0.33 eV (29% of the mean size) in rev-vdW-DF2, 0.49 (43%) in r²SCAN+rVV10, 0.33 (29%) in optB88-vdW and 0.29 (25%) in RPBE. In rev-vdW-DF2, all of them were too strong. RPBE's error is mostly that of NH₃ and two alkanes, which it binds too weakly or not at all. In rev-vdW-DF2, 7 differences between them of over 0.2 eV (0.61 on average) were 25% off, and 100% had the right sign. So rev-vdW-DF2 missed our pass mark (0.2 eV and 25%, with differences under 50% off and 85% right in sign). Trends between faces are barely tested. No measured case had a halogen, a precursor or a large ligand, or was on Mo or a compound."], "this_network": {"fragments": 62, "steps": {"with a saddle": 73, "with no saddle on their lowest proposed path": 1, "with an estimated top": 4, "dropped, since a fragment of theirs falls apart by itself": 3}, "layers": 10}, "how_steps_are_given": "Each functional's list is the reaction energy and the barrier (electronic, in eV), and log10 of the rate constant per second at 200, 300 and 400 °C. All are for the bare face, and count from reactants that lie apart, so crowding changes them. A rate is the constant times each reactant's coverage, and a landing's is for one site at its dose's pressure. The bonds and the prefactor are rev-vdW-DF2's, and the prefactor goes with the electronic barrier at 300 °C. The lists of fastest steps rank only scissions, chosen transfers and desorption, and not additions or most other reverse steps, which may be faster.", "cycle": {"simulation": "rev-vdW-DF2's at 400 °C", "outcome": "self-limited growth, with solid C favoured", "its last cycle's balance for each Ir atom, to two figures, without traces but with side reactions, which an endless supply of gas can make huge": "Ir(C2H4)2Cp(g) + 14 CH3CH2I(g) + 5.2 H2(g) → Ir(s) + 15 C2H4(g) + 4.5 I2(g) + 7.2 CH4(g) + 4.9 HI(g) + 0.14 I(g)", "doubt": "For its gases to leave at 400 °C, the model's crowding has to weaken their binding: I2's by at least 1.7 eV. On a real face they may stay, or react in another way.", "route": "One closed route along that cycle's net flows, for one unit of Ir. Others run beside it, so its net reaction needn't be the balance. On balance this route takes up no CH3CH2I.", "net": {"reaction": "Ir(C2H4)2Cp(g) + 5/2 H2(g) → Ir(s) + 9/2 C2H4(g)", "electronic energy, and free energy at 200, 300 and 400 °C with each gas at 1 bar, in eV": {"rev-vdW-DF2": [-0.2, -1.16, -1.41, -1.65], "r²SCAN+rVV10": [-0.17, -1.13, -1.38, -1.62], "optB88-vdW": [-0.33, -1.3, -1.55, -1.79], "RPBE": [-0.77, -1.74, -1.99, -2.23]}, "agreement": "The functionals agree on the sign at 300 °C, where they differ by up to 0.61 eV, or 39% of its mean size.", "by_other_methods": {"about": "Enthalpy at 298 K, partly from measurement. The gases and the solid's free atoms are in each method, in Gaussians, with rev-vdW-DF2's vibrations. The atoms condense by their elements' measured enthalpies of sublimation (CRC Handbook, 2000), and a compound forms from its elements in rev-vdW-DF2. It has no spin–orbit coupling, whose lowering of a heavy atom would put deposition further downhill. No rate or simulation uses it. Against the tabulated enthalpies of 12 reductions of gaseous halides and oxides by H₂, the mean absolute error was 0.46 eV (20% of the mean size) in ωB97M-V, 0.55 (23%) in ωB97M(2) and 0.35 (15%) in CCSD(T). So ωB97M-V missed our pass mark (0.5 eV and 15%). On the 26 reactions by which the slabs' methods were checked, the mean absolute error was 0.72 eV (21% of the mean size) in ωB97M-V, 0.85 (25%) in ωB97M(2) and 0.32 (9.4%) in CCSD(T). On the 3 that burn ligands, the mean absolute error was 1.68 eV (2.7% of the mean size) in ωB97M-V, 1.68 (2.7%) in ωB97M(2) and 0.32 (2.1%) in CCSD(T) (on the 1 that gave a value). No scored case had Rh or Ir.", "enthalpy_at_25_°C_eV": {"CCSD(T)": 0.2, "ωB97M-V": -0.01, "ωB97M(2)": 0.86}}}, "doses": [{"dose": "Ir(C2H4)2Cp", "sum": "Ir(C2H4)2Cp(g) + 5 C* → Ir(s) + 5/2 CCHCHC* + 2 C2H4(g)", "steps": [{"step": "Ir(C2H4)2Cp(g) → Ir(C2H4)2(Cp)*", "rev-vdW-DF2": [-1.07, 0.0, 3.7, 3.6, 3.6], "r²SCAN+rVV10": [-1.4, 0.0, 3.7, 3.6, 3.6], "optB88-vdW": [-1.12, 0.0, 3.7, 3.6, 3.6], "RPBE": [0.33, 0.33, -5.7, -5.0, -4.4]}, {"step": "Ir(C2H4)2(Cp)* → Ir(cyclo[CCHCHCHCH])(C2H4)2* + H*", "note": "Its lowest proposed path had no saddle. Any further barrier is the height of a pose on that path over the lowest one.", "rev-vdW-DF2": [-2.71, 0.16, 11.9, 12.1, 12.3], "r²SCAN+rVV10": [-3.01, 0.17, 11.8, 12.1, 12.2], "optB88-vdW": [-2.52, 0.18, 11.7, 12.0, 12.1], "RPBE": [-1.62, 0.3, 10.5, 11.0, 11.3], "log10_prefactor": 13.6}, {"step": "Ir(cyclo[CCHCHCHCH])(C2H4)2* → Ir(C2H4)2* + cyclo[CCHCHCHCH]*", "rev-vdW-DF2": [0.58, 0.83, 5.3, 6.8, 7.8], "r²SCAN+rVV10": [0.5, 0.88, 4.7, 6.3, 7.4], "optB88-vdW": [0.6, 0.73, 6.3, 7.6, 8.5], "RPBE": [0.51, 0.69, 6.7, 8.0, 8.9], "bonds_at_the_saddle": "Ir–C 3.17 Å", "log10_prefactor": 14.0}, {"step": "Ir(C2H4)2* → Ir(C2H4)* + C2H4*", "rev-vdW-DF2": [-0.24, 0.26, 10.0, 10.4, 10.7], "r²SCAN+rVV10": [-0.21, 0.28, 9.7, 10.2, 10.5], "optB88-vdW": [-0.24, 0.27, 9.8, 10.3, 10.6], "RPBE": [-0.31, 0.32, 9.4, 9.9, 10.2], "bonds_at_the_saddle": "Ir–C 2.86 Å", "log10_prefactor": 12.7}, {"step": "cyclo[CCHCHCHCH]* → CHCHCHCHC*", "rev-vdW-DF2": [-0.77, 0.88, 4.1, 5.6, 6.8], "r²SCAN+rVV10": [-0.87, 0.86, 4.3, 5.9, 7.0], "optB88-vdW": [-0.73, 0.92, 3.6, 5.3, 6.5], "RPBE": [-0.75, 0.9, 3.9, 5.5, 6.7], "bonds_at_the_saddle": "C–C 2.00 Å", "log10_prefactor": 13.4}, {"step": "CHCHCHCHC* → CCHCHCHC* + H*", "rev-vdW-DF2": [-0.17, 0.52, 9.1, 9.9, 10.5], "r²SCAN+rVV10": [-0.21, 0.49, 9.4, 10.2, 10.7], "optB88-vdW": [-0.2, 0.55, 8.8, 9.7, 10.3], "RPBE": [-0.25, 0.49, 9.4, 10.1, 10.7], "bonds_at_the_saddle": "C–H 1.32 Å", "log10_prefactor": 14.4}, {"step": "CCHCHCHC* → CHCHCHC* + C*", "rev-vdW-DF2": [0.59, 1.66, -4.9, -1.9, 0.2], "r²SCAN+rVV10": [0.45, 1.64, -4.8, -1.8, 0.3], "optB88-vdW": [0.71, 1.67, -5.1, -2.1, 0.1], "RPBE": [0.73, 1.72, -5.6, -2.5, -0.3], "bonds_at_the_saddle": "C–C 2.58 Å", "log10_prefactor": 12.6}, {"step": "CHCHCHC* → CCHCHC* + H*", "rev-vdW-DF2": [-0.28, 0.32, 11.0, 11.4, 11.7], "r²SCAN+rVV10": [-0.36, 0.27, 11.6, 11.9, 12.1], "optB88-vdW": [-0.21, 0.43, 9.9, 10.5, 11.0], "RPBE": [-0.22, 0.39, 10.3, 10.8, 11.2], "bonds_at_the_saddle": "C–H 1.46 Å", "log10_prefactor": 14.3}, {"step": "Ir(C2H4)* → Ir* + C2H4*", "rev-vdW-DF2": [0.68, 1.09, 0.6, 2.5, 3.9], "r²SCAN+rVV10": [0.74, 1.11, 0.4, 2.4, 3.8], "optB88-vdW": [0.67, 1.12, 0.3, 2.3, 3.7], "RPBE": [1.04, 1.48, -3.6, -0.9, 1.0], "bonds_at_the_saddle": "Ir–C 2.36 Å", "log10_prefactor": 12.1}, {"step": "C2H4* → C2H4(g)", "times": "2", "rev-vdW-DF2": [1.39, 1.39, 2.7, 5.1, 6.8], "r²SCAN+rVV10": [1.6, 1.6, 0.4, 3.2, 5.2], "optB88-vdW": [1.35, 1.35, 3.1, 5.5, 7.1], "RPBE": [0.61, 0.61, 11.0, 12.0, 12.7], "log10_prefactor": 17.3}, {"step": "C* + H* → CH*", "times": "3", "rev-vdW-DF2": [-0.47, 0.63, 6.5, 7.6, 8.4], "r²SCAN+rVV10": [-0.37, 0.68, 6.0, 7.2, 8.1], "optB88-vdW": [-0.5, 0.66, 6.2, 7.3, 8.2], "RPBE": [-0.54, 0.62, 6.6, 7.7, 8.5], "bonds_at_the_saddle": "C–H 1.53 Å", "log10_prefactor": 13.2}, {"step": "CH* + C* → CHC*", "times": "3/2", "rev-vdW-DF2": [0.72, 1.44, -2.3, 0.4, 2.3], "r²SCAN+rVV10": [0.79, 1.53, -3.2, -0.4, 1.6], "optB88-vdW": [0.68, 1.41, -2.0, 0.6, 2.5], "RPBE": [0.65, 1.41, -2.0, 0.7, 2.5], "bonds_at_the_saddle": "C–C 2.29 Å", "log10_prefactor": 13.0}, {"step": "CHC* + CH* → CHCHC*", "times": "3/2", "rev-vdW-DF2": [0.0, 1.27, -0.5, 1.8, 3.4], "r²SCAN+rVV10": [0.08, 1.4, -1.9, 0.7, 2.5], "optB88-vdW": [-0.05, 1.25, -0.3, 2.0, 3.6], "RPBE": [-0.01, 1.27, -0.6, 1.8, 3.4], "bonds_at_the_saddle": "C–C 2.00 Å", "log10_prefactor": 13.0}, {"step": "CHCHC* + C* → CCHCHC*", "times": "3/2", "rev-vdW-DF2": [-0.53, 1.12, 1.2, 3.2, 4.7], "r²SCAN+rVV10": [-0.42, 1.27, -0.4, 1.9, 3.6], "optB88-vdW": [-0.54, 1.12, 1.2, 3.3, 4.7], "RPBE": [-0.57, 1.12, 1.2, 3.3, 4.7], "bonds_at_the_saddle": "C–C 2.13 Å", "log10_prefactor": 13.1}, {"step": "Ir* → Ir(s)", "reaction_energy_eV": {"rev-vdW-DF2": -1.83, "r²SCAN+rVV10": -1.93, "optB88-vdW": -1.73, "RPBE": -1.72}}]}, {"dose": "H2", "sum": "5/2 CCHCHC* + 5/2 H2(g) → 5/2 C2H4(g) + 5 C*", "steps": [{"step": "H2(g) → H2*", "times": "5/2", "rev-vdW-DF2": [-0.05, 0.0, 5.8, 5.7, 5.7], "r²SCAN+rVV10": [-0.06, 0.0, 5.8, 5.7, 5.7], "optB88-vdW": [-0.06, 0.0, 5.8, 5.7, 5.7], "RPBE": [0.02, 0.02, 5.8, 5.7, 5.7]}, {"step": "H2* → 2 H*", "times": "5/2", "rev-vdW-DF2": [-0.96, 0.06, 10.7, 10.8, 10.9], "r²SCAN+rVV10": [-1.18, 0.0, 11.3, 11.3, 11.3], "optB88-vdW": [-0.88, 0.07, 10.6, 10.7, 10.8], "RPBE": [-0.77, 0.16, 9.6, 9.9, 10.1], "bonds_at_the_saddle": "H–H 0.76 Å", "log10_prefactor": 11.3}, {"step": "CCHCHC* + H* → CHCHCHC*", "times": "5/2", "rev-vdW-DF2": [0.28, 0.6, 6.7, 7.8, 8.5], "r²SCAN+rVV10": [0.36, 0.63, 6.4, 7.5, 8.3], "optB88-vdW": [0.21, 0.64, 6.3, 7.4, 8.2], "RPBE": [0.22, 0.61, 6.5, 7.7, 8.4], "bonds_at_the_saddle": "C–H 1.46 Å", "log10_prefactor": 13.0}, {"step": "CHCHCHC* → CHCHC* + CH*", "times": "5/2", "rev-vdW-DF2": [-0.22, 0.89, 4.4, 6.0, 7.1], "r²SCAN+rVV10": [-0.3, 0.92, 4.0, 5.7, 6.8], "optB88-vdW": [-0.18, 0.94, 3.8, 5.5, 6.7], "RPBE": [-0.19, 0.93, 3.9, 5.6, 6.7], "bonds_at_the_saddle": "C–C 1.95 Å", "log10_prefactor": 13.7}, {"step": "CHCHC* → CHC* + CH*", "times": "5/2", "rev-vdW-DF2": [0.0, 1.27, 0.6, 2.9, 4.5], "r²SCAN+rVV10": [-0.08, 1.32, 0.2, 2.5, 4.1], "optB88-vdW": [0.05, 1.3, 0.4, 2.7, 4.3], "RPBE": [0.01, 1.29, 0.5, 2.8, 4.4], "bonds_at_the_saddle": "C–C 2.00 Å", "log10_prefactor": 14.1}, {"step": "CH* → C* + H*", "times": "5", "rev-vdW-DF2": [0.47, 1.1, 2.6, 4.5, 5.8], "r²SCAN+rVV10": [0.37, 1.05, 3.2, 4.9, 6.2], "optB88-vdW": [0.5, 1.17, 1.9, 3.9, 5.3], "RPBE": [0.54, 1.17, 1.9, 3.9, 5.3], "bonds_at_the_saddle": "C–H 1.53 Å", "log10_prefactor": 14.2}, {"step": "CHC* + H* → CH2C*", "times": "5/2", "rev-vdW-DF2": [-0.66, 0.78, 5.0, 6.4, 7.3], "r²SCAN+rVV10": [-0.58, 0.89, 3.8, 5.4, 6.5], "optB88-vdW": [-0.72, 0.78, 4.9, 6.3, 7.3], "RPBE": [-0.75, 0.8, 4.7, 6.1, 7.1], "bonds_at_the_saddle": "C–H 1.60 Å", "log10_prefactor": 13.2}, {"step": "CH2C* + H* → CH2CH*", "times": "5/2", "rev-vdW-DF2": [0.45, 0.62, 6.2, 7.3, 8.1], "r²SCAN+rVV10": [0.6, 0.64, 5.5, 6.8, 7.7], "optB88-vdW": [0.39, 0.65, 6.0, 7.1, 8.0], "RPBE": [0.42, 0.62, 6.3, 7.4, 8.2], "bonds_at_the_saddle": "C–H 1.39 Å", "log10_prefactor": 12.8}, {"step": "CH2CH* + H* → C2H4*", "times": "5/2", "rev-vdW-DF2": [0.17, 0.45, 8.0, 8.8, 9.4], "r²SCAN+rVV10": [0.25, 0.45, 8.0, 8.8, 9.4], "optB88-vdW": [0.08, 0.48, 7.6, 8.5, 9.2], "RPBE": [0.06, 0.45, 8.0, 8.8, 9.4], "bonds_at_the_saddle": "C–H 1.48 Å", "log10_prefactor": 12.7}, {"step": "C2H4* → C2H4(g)", "times": "5/2", "values": "as above"}]}]}, "competing_reactions": {"fastest_steps_of_each_reactant_and_ligand": {"Ir(C2H4)2(Cp)*": [{"step": "Ir(C2H4)2(Cp)* → Ir(cyclo[CCHCHCHCH])(C2H4)2* + H*", "values": "as above"}, {"step": "Ir(C2H4)2(Cp)* → Ir(C2H4)2Cp(g)", "rev-vdW-DF2": [1.07, 1.07, 7.5, 9.4, 10.7], "r²SCAN+rVV10": [1.4, 1.4, 4.0, 6.5, 8.2], "optB88-vdW": [1.12, 1.12, 6.9, 8.9, 10.3], "RPBE": [-0.33, 0.0, 13.0, 13.1, 13.1], "log10_prefactor": 18.8}, {"step": "Ir(C2H4)2(Cp)* → Ir(C2H4)2* + (Cp)*", "note": "Its top isn't a converged saddle, but is held where a learned potential's was.", "rev-vdW-DF2": [-2.73, 0.56, 8.2, 9.2, 9.9], "r²SCAN+rVV10": [-3.06, 0.61, 7.7, 8.8, 9.5], "optB88-vdW": [-2.58, 0.62, 7.6, 8.7, 9.5], "RPBE": [-1.78, 0.76, 6.1, 7.5, 8.4], "log10_prefactor": 14.1}], "CH3CH2I*": [{"step": "CH3CH2I* → C2H5* + I*", "note": "In DFT further bonds parted beyond its top.", "rev-vdW-DF2": [-1.28, 0.21, 11.5, 11.7, 11.9], "r²SCAN+rVV10": [-1.45, 0.22, 11.3, 11.6, 11.8], "optB88-vdW": [-1.26, 0.23, 11.2, 11.5, 11.7], "RPBE": [-1.07, 0.28, 10.7, 11.1, 11.3], "bonds_at_the_saddle": "C–I 2.57 Å", "log10_prefactor": 13.5}, {"step": "CH3CH2I* → CH2CH2I* + H*", "note": "In DFT further bonds parted beyond its top.", "rev-vdW-DF2": [-0.15, 0.22, 11.4, 11.6, 11.8], "r²SCAN+rVV10": [-0.26, 0.23, 11.3, 11.6, 11.8], "optB88-vdW": [-0.14, 0.24, 11.2, 11.5, 11.7], "RPBE": [0.1, 0.29, 10.6, 11.0, 11.3], "bonds_at_the_saddle": "C–H 1.19 Å", "log10_prefactor": 13.5}, {"step": "CH3CH2I* → CH3CH2I(g)", "rev-vdW-DF2": [1.17, 1.17, 4.3, 6.4, 7.8], "r²SCAN+rVV10": [1.42, 1.42, 1.7, 4.2, 5.9], "optB88-vdW": [1.13, 1.13, 4.8, 6.7, 8.1], "RPBE": [0.15, 0.15, 13.0, 13.1, 13.1], "log10_prefactor": 16.7}], "H2*": [{"step": "H2* → H2(g)", "rev-vdW-DF2": [0.05, 0.05, 11.1, 11.0, 11.0], "r²SCAN+rVV10": [0.06, 0.06, 11.0, 10.9, 10.9], "optB88-vdW": [0.06, 0.06, 11.0, 10.9, 10.9], "RPBE": [-0.02, 0.0, 11.8, 11.6, 11.5], "log10_prefactor": 11.4}, {"step": "H2* → 2 H*", "values": "as above"}], "C2H4*": [{"step": "C2H4* → CH2CH* + H*", "rev-vdW-DF2": [-0.17, 0.28, 10.9, 11.2, 11.4], "r²SCAN+rVV10": [-0.25, 0.2, 11.7, 11.8, 12.0], "optB88-vdW": [-0.08, 0.4, 9.6, 10.1, 10.5], "RPBE": [-0.06, 0.39, 9.7, 10.2, 10.6], "bonds_at_the_saddle": "C–H 1.48 Å", "log10_prefactor": 13.6}, {"step": "C2H4* → C2H4(g)", "values": "as above"}, {"step": "C2H4* → 2 CH2*", "rev-vdW-DF2": [0.34, 1.45, -1.7, 0.9, 2.8], "r²SCAN+rVV10": [0.27, 1.45, -1.7, 0.9, 2.8], "optB88-vdW": [0.41, 1.52, -2.4, 0.4, 2.3], "RPBE": [0.42, 1.54, -2.6, 0.2, 2.1], "bonds_at_the_saddle": "C–C 2.07 Å", "log10_prefactor": 13.7}], "(Cp)*": [{"step": "(Cp)* → cyclo[CCHCHCHCH]* + H*", "rev-vdW-DF2": [0.6, 1.15, 2.8, 4.7, 6.0], "r²SCAN+rVV10": [0.56, 1.15, 2.8, 4.7, 6.0], "optB88-vdW": [0.66, 1.21, 2.1, 4.1, 5.6], "RPBE": [0.68, 1.21, 2.2, 4.2, 5.6], "bonds_at_the_saddle": "C–H 1.57 Å", "log10_prefactor": 14.8}, {"step": "(Cp)* → CHCHCHCHCH*", "rev-vdW-DF2": [0.11, 1.13, 1.6, 3.7, 5.1], "r²SCAN+rVV10": [0.09, 1.17, 1.3, 3.4, 4.8], "optB88-vdW": [0.15, 1.19, 1.0, 3.2, 4.7], "RPBE": [0.19, 1.21, 0.9, 3.0, 4.5], "bonds_at_the_saddle": "C–C 2.02 Å", "log10_prefactor": 13.6}]}, "the_precursor_alone": {"about": "One dose and purge of the precursor on the clean face at 400 °C, in rev-vdW-DF2's simulation.", "gases_given_off_less_taken_up_per_nm2": {"H2(g)": 7.0, "Ir(C2H4)2Cp(g)": -1.9, "C2H4(g)": 0.46}, "left_on_each_nm2": {"CCHCHC*": 2.9, "CCHCHCHC*": 0.77, "C*": 0.15}, "one_of_its_routes": "Ir(C2H4)2Cp(g) → Ir(s) + CCHCHCHC* + 2 C2H4(g) + H2(g)", "steps": [{"step": "Ir(C2H4)2Cp(g) → Ir(C2H4)2(Cp)*", "values": "as above"}, {"step": "Ir(C2H4)2(Cp)* → Ir(cyclo[CCHCHCHCH])(C2H4)2* + H*", "values": "as above"}, {"step": "Ir(cyclo[CCHCHCHCH])(C2H4)2* → Ir(C2H4)2* + cyclo[CCHCHCHCH]*", "values": "as above"}, {"step": "Ir(C2H4)2* → Ir(C2H4)* + C2H4*", "values": "as above"}, {"step": "cyclo[CCHCHCHCH]* → CHCHCHCHC*", "values": "as above"}, {"step": "CHCHCHCHC* → CCHCHCHC* + H*", "values": "as above"}, {"step": "Ir(C2H4)* → Ir* + C2H4*", "values": "as above"}, {"step": "C2H4* → C2H4(g)", "times": "2", "values": "as above"}, {"step": "2 H* → H2*", "rev-vdW-DF2": [0.96, 1.01, 4.0, 6.0, 7.3], "r²SCAN+rVV10": [1.18, 1.19, 2.2, 4.4, 6.0], "optB88-vdW": [0.88, 0.95, 4.7, 6.5, 7.8], "RPBE": [0.77, 0.93, 4.9, 6.7, 7.9], "bonds_at_the_saddle": "H–H 0.76 Å", "log10_prefactor": 14.9}, {"step": "H2* → H2(g)", "values": "as above"}, {"step": "Ir* → Ir(s)", "values": "as above"}]}, "by_thermodynamics": {"about": "Each reactant's most favourable overall reaction by itself or with the film, whatever its rate, among the calculated solids and this network's gases, by rev-vdW-DF2's free energy at 300 °C.", "Ir(C2H4)2Cp": {"reaction": "Ir(C2H4)2Cp(g) → Ir(s) + 23/4 C(s) + 13/4 CH4(g)", "electronic energy, and free energy at 200, 300 and 400 °C with each gas at 1 bar, in eV": {"rev-vdW-DF2": [-5.13, -6.44, -6.68, -6.92], "r²SCAN+rVV10": [-5.27, -6.58, -6.82, -7.06], "optB88-vdW": [-5.21, -6.52, -6.77, -7.0], "RPBE": [-4.32, -5.63, -5.88, -6.11]}, "agreement": "The functionals agree on the sign at 300 °C, where they differ by up to 0.94 eV, or 14% of its mean size."}, "CH3CH2I": {"reaction": "CH3CH2I(g) → C(s) + CH4(g) + HI(g)", "electronic energy, and free energy at 200, 300 and 400 °C with each gas at 1 bar, in eV": {"rev-vdW-DF2": [-0.24, -0.93, -1.03, -1.14], "r²SCAN+rVV10": [-0.23, -0.91, -1.02, -1.12], "optB88-vdW": [-0.24, -0.92, -1.03, -1.14], "RPBE": [-0.18, -0.86, -0.97, -1.08]}, "agreement": "The functionals agree on the sign at 300 °C, where they differ by up to 0.06 eV, or 6% of its mean size."}, "H2": "none"}, "decomposition_in_the_gas": {"method": "Single points in Gaussian bases in our DFT code, on PBE0-D3(BJ) structures, for the single steps that a search with the learned potential OrbMol-v2 found likeliest. Saddles have transition-state theory's rates, and bonds that break without one a ceiling, from rejoining at every collision. The rates are for 10 Pa of the vapour in 100 Pa of N2, and are forward ones alone, so less is lost where the products rejoin. Surfaces, chains and routes of several steps aren't counted, and can be far faster. Against 5 measured rates of silanes' and aluminium alkyls' eliminations at high pressure, the rates were off by a mean factor of 18.1 in ωB97M-V, 19.8 in PBE0-D3(BJ) and 86.0 in r²SCAN-D4. As free-energy barriers, in ωB97M-V, 8 differences between them of over 0.2 eV (0.68 on average) were 29% off, and 100% had the right sign. So ωB97M-V missed our pass mark (tenfold, with differences under 50% off and 85% right in sign). No transition metal's rate was checked, nor the slowing at low pressure. These rates aren't in the simulation.", "Ir(C2H4)2Cp": {"fastest_at_400_°C": "Ir(C2H4)2Cp → Ir(C2H4)Cp + C2H4", "log10 of a ceiling on the calculated channels' forward rate per second at 200, 300 and 400 °C": {"ωB97M-V": [-3.6, 0.2, 2.9], "PBE0-D3(BJ)": [-4.6, -0.6, 2.2], "r²SCAN-D4": [-4.5, -0.5, 2.4], "ωB97M(2)": [-5.3, -1.1, 1.8], "CCSD(T)": [-4.0, -0.1, 2.7]}}, "CH3CH2I": {"fastest_at_400_°C": "CH3CH2I → C2H5 + I", "log10 of a ceiling on the calculated channels' forward rate per second at 200, 300 and 400 °C": {"ωB97M-V": [-9.1, -5.1, -2.4], "PBE0-D3(BJ)": [-9.4, -5.3, -2.5], "r²SCAN-D4": [-8.0, -4.2, -1.5], "ωB97M(2)": [-10.2, -6.0, -3.1], "CCSD(T)": [-10.0, -5.8, -3.0]}}, "H2": {"fastest_at_400_°C": "H2 → 2 H", "log10 of a ceiling on the calculated channels' forward rate per second at 200, 300 and 400 °C": {"ωB97M-V": [-39.8, -31.6, -25.8], "PBE0-D3(BJ)": [-38.0, -30.1, -24.5], "r²SCAN-D4": [-39.4, -31.3, -25.6], "ωB97M(2)": [-39.8, -31.6, -25.8], "CCSD(T)": [-40.2, -31.9, -26.1]}}}}, "simulated_growth": {"about": "Simulated every 25 °C. Growth is the metal's atoms a nm² in the last cycle, and counts from 0.15. It's unlimited, as in chemical vapour deposition, if it's over 30 or if a dose of the precursor by itself still deposits over a quarter as much after 200 to 1,900 s of it, on the shared steps, which lack any traps or routes that this cycle's add. That deposit may then still be changing, by tenfold or more. What one reactant deposits otherwise is named at about that share, and etching is a net loss of the metal. Such rates assume an endless supply of gas. Self-limited growth needn't be saturated, since the cycle may clear the residues that stop a reactant by itself. A window is where growth is self-limited, the metal's share of the deposit is within 9 at.% of the film's, the precursor doesn't go on depositing with its residues, and no foreign solid is named. One is named only if it's favoured at the end of every dose (in unlimited growth, of the precursor's), among the elements and the incomplete set of compounds, nearly all binary, that were calculated. The face also has to hold over one atom a nm² of each of its foreign elements, even if only in whole ligands, so a solid may be favoured within a window too. Of several, the one that gains most for each of its atoms is named, though another may be more stable. All four functionals put every checked deposition from a halide, a carbonyl or RuO4 too far uphill, by about half of its enthalpy's mean size, so a lack of growth, or etching, may be false even where they agree.", "doubt": "The precursor's carbon has no sink in the model's main runs, so any that stays shuts the face, and limits the growth by assumption. A lack of deposition by the precursor alone, or a window's upper end, is therefore no sign that it's stable. In the other limit, if its carbon can also become graphite with no barrier, which may be too easy, the precursor alone first goes on depositing at 400 °C in rev-vdW-DF2. Only bare C atoms and chains become graphite, so any other fragments can jam the face, and delay that by over 100 K.", "rev-vdW-DF2": {"outcomes": {"50 to 75 °C": "no growth of Ir", "100 to 350 °C": "no growth of Ir, with solid C favoured", "375 to 650 °C": "self-limited growth, with solid C favoured"}, "°C": [100, 150, 200, 250, 300, 350, 400], "Ir in a cycle": [0.012, 0.0063, 0, 0, 0, 0, 1.2], "Ir from the precursor alone, with no sink for its carbon": [0, 0.0092, 0.013, 0, 0, 0, 0], "Ir from the precursor alone, if its residues can form solids, and its carbon graphite, with no barrier": [0, 0.0069, 0.0083, 0, 0, 0, 3.0], "still_changing_in_the_last_cycle": "125 to 175 °C", "C left in broken ligands by its first dose": [9.1, 8.0, 11, 13, 15, 16, 16], "at_350_°C_where_the_cycles_give_no_growth": {"left_on_each_nm2": {"CCHCHC*": 4.4, "I*": 3.2}}}, "r²SCAN+rVV10": {"outcomes": {"50 to 175 °C": "no growth of Ir", "200 °C": "no growth of Ir, with solid C favoured", "225 to 650 °C": "self-limited growth"}, "°C": [100, 150, 200, 250, 300, 350, 400], "Ir in a cycle": [0, 0.025, 0, 0.28, 0.81, 1.7, 1.8], "Ir from the precursor alone, with no sink for its carbon": [0, 0, 0.0091, 0, 0, 0, 0], "Ir from the precursor alone, if its residues can form solids, and its carbon graphite, with no barrier": [0, 0.0053, 0.0053, 0, 0, 0, 0.017], "C left in broken ligands by its first dose": [9.2, 9.1, 9.8, 14, 16, 16, 16], "at_200_°C_where_the_cycles_give_no_growth": {"left_on_each_nm2": {"I*": 6.7, "CCHCHC*": 4.4}, "most_limiting_step": "None was found within a few cycles, but making C2H4* → C2H4(g) ten times faster both ways helps later. Over the last 20 of 200 more cycles the mean growth is 4.6e-06 with that haste, and 3.8e-07 without. No other step was followed so long."}}, "optB88-vdW": {"outcomes": {"50 to 100 °C": "no growth of Ir", "125 to 350 °C": "no growth of Ir, with solid C favoured", "375 to 600 °C": "self-limited growth, with solid C favoured", "625 to 650 °C": "self-limited growth"}, "°C": [100, 150, 200, 250, 300, 350, 400], "Ir in a cycle": [0, 0.06, 0.012, 0.0057, 0, 0, 1.7], "Ir from the precursor alone, with no sink for its carbon": [0, 0.0074, 0.0082, 0, 0, 0, 0], "Ir from the precursor alone, if its residues can form solids, and its carbon graphite, with no barrier": [0, 0.014, 0.0059, 0, 0, 0, 2.9], "still_changing_in_the_last_cycle": "150 and 200 °C", "earlier_cycles_that_did_grow_where_the_last_doesn't,_if_ten_or_more": {"175 °C": 11}, "C left in broken ligands by its first dose": [8.9, 5.6, 7.0, 14, 15, 15, 16], "at_350_°C_where_the_cycles_give_no_growth": {"left_on_each_nm2": {"CCHCHC*": 4.4, "I*": 2.6}}}, "RPBE": {"outcomes": {"50 to 100 °C": "no growth of Ir", "125 to 525 °C": "no growth of Ir, with solid C favoured", "550 to 650 °C": "no growth of Ir"}, "°C": [100, 150, 200, 250, 300, 350, 400], "Ir in a cycle": [0, 0, 0, 0, 0, 0, 0], "Ir from the precursor alone, with no sink for its carbon": [0, 0, 0, 0, 0, 0, 0], "Ir from the precursor alone, if its residues can form solids, and its carbon graphite, with no barrier": [0, 0, 0, 0, 0, 0, 0], "C left in broken ligands by its first dose": [0, 0, 0, 0, 0, 0, 0], "at_400_°C_where_the_cycles_give_no_growth": {"left_on_each_nm2": {"C*": 2.8}, "most_limiting_step": "Ir(C2H4)2(Cp)* → Ir(cyclo[CCHCHCHCH])(C2H4)2* + H*, in the dose and purge of Ir(C2H4)2Cp. Its barrier on the bare face is 0.30 eV. Made ten times faster both ways, it raises the growth a few cycles later from 6.5e-06 to 5.7e-05, the most of 37 tried that pile up no residue. Over the last 20 of 200 more cycles the mean growth is 5.7e-05 with that haste, and 6.5e-06 without."}}, "rev-vdW-DF2, if every adsorbate crowds every other": {"50 °C": "no growth of Ir", "75 to 325 °C": "no growth of Ir, with solid C favoured", "350 to 650 °C": "self-limited growth, with solid C favoured"}, "rev-vdW-DF2, if a metal atom can join or leave the film with one halogen, as at a kink": {"50 to 75 °C": "no growth of Ir", "100 to 350 °C": "no growth of Ir, with solid C favoured", "375 to 650 °C": "self-limited growth, with solid C favoured"}}, "one_simulated_cycle": {"about": "Cycle 8 of rev-vdW-DF2's simulation at 400 °C, on each nm². Only the largest amounts are given.", "doses": [{"dose": "Ir(C2H4)2Cp", "gases_given_off_less_taken_up": {"H2(g)": 3.7, "Ir(C2H4)2Cp(g)": -1.2, "C2H4(g)": 0.43}, "left_after_its_purge": {"CCHCHC*": 3.3, "I*": 3.2, "CCHCHCHC*": 0.61, "C*": 0.072}}, {"dose": "CH3CH2I", "gases_given_off_less_taken_up": {"CH3CH2I(g)": -17, "C2H4(g)": 16, "H2(g)": 7.8, "I2(g)": 5.5, "HI(g)": 3.9, "I(g)": 0.18, "C2H2(g)": 0.0092}, "left_after_its_purge": {"I*": 5.3, "CCHCHC*": 3.7, "CCHCHCHC*": 0.58}}, {"dose": "H2", "gases_given_off_less_taken_up": {"H2(g)": -18, "CH4(g)": 8.9, "HI(g)": 2.1, "C2H4(g)": 1.4, "C2H2(g)": 0.015}, "left_after_its_purge": {"I*": 3.2, "C*": 3.2, "CCHCHC*": 0.71}}]}, "simulated_window_up_to_400_°C": {"rev-vdW-DF2": "none", "r²SCAN+rVV10": "225 to 400 °C", "optB88-vdW": "none", "RPBE": "none", "agreement": "The functionals disagree on whether there is one.", "rev-vdW-DF2, if every adsorbate crowds every other": "none", "rev-vdW-DF2, if a metal atom can join or leave the film with one halogen, as at a kink": "none", "what the precursor's own deposition leaves of each window if its carbon can also become graphite with no barrier": {"r²SCAN+rVV10": "225 to 400 °C"}, "self-limited growth, without the window's other conditions": {"rev-vdW-DF2": "375 to 400 °C", "r²SCAN+rVV10": "225 to 400 °C", "optB88-vdW": "375 to 400 °C", "RPBE": "none"}}}